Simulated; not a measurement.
{"formula": "BiSb3O9", "space_group": "P2_1/m", "property": "band gap under pressure", "method": {"name": "r²SCAN, from cells of slightly less and more volume with the shape and atoms relaxed, at 0 K", "program": "dft", "known_error": "In our tests of r²SCAN on nine mostly stiff crystals without moments, the gap's dE/d ln V was on average 1.0 eV from the measured one and its dE/dP 7 meV per GPa, though a soft crystal's error per GPa can be many times that."}, "notes": ["The slopes leave out spin–orbit coupling, which can change them."], "structure": {"cell": {"a": 5.456, "b": 7.516, "c": 8.077, "beta": 93.85}, "sites": [["Bi", "2e", 0.0461, 0.25, 0.4316], ["Sb", "2a", 0, 0, 0], ["Sb", "4f", 0.4704, 0.0052, 0.6993], ["O", "2e", 0.1052, 0.25, 0.9909], ["O", "2e", 0.3519, 0.25, 0.6628], ["O", "2e", 0.4204, 0.25, 0.3072], ["O", "4f", 0.1514, 0.5555, 0.7826], ["O", "4f", 0.272, 0.5352, 0.4717], ["O", "4f", 0.3161, 0.5615, 0.1155]], "relaxed_in": "r²SCAN", "starting_structure": "a calculated one from the Alexandria database"}, "values": {"gap_slope_with_pressure_meV_per_GPa": 54.4, "gap_slope_with_log_volume_eV": -7.6, "least_direct_gap_slope_with_log_volume_eV": -7.99, "hydrostatic_bulk_modulus_GPa": 140}, "ground_state": {"method": "r²SCAN", "program": "dft", "energy_above_hull_meV_per_atom": 2, "band_gap_eV": 2.72, "band_gap_with_spin_orbit_eV": 2.67, "magnetic_order": "none"}, "notes_on_the_results": {"notes": ["With 2% less and more volume (steps of 0.02 in ln V), and the shape and atoms relaxed, the pressure changes by +2.93 and −2.65 GPa, which is a bulk modulus of 140 GPa. Each 1% of volume changes a by 0.27%, b by 0.34% and c by 0.39%, and the angles too.", "The r²SCAN gap changes by +150 meV when squeezed and by −154 meV when stretched, so dE/d ln V is −7.60 eV and dE/dP is 54.4 meV per GPa.", "The least direct gap changes by +158 meV when squeezed and by −162 meV when stretched, so its dE/d ln V is −7.99 eV and its dE/dP is 57.3 meV per GPa.", "The remaining notes are on the crystal's structure and ground state.", "Without spin–orbit coupling, a wide gap in r²SCAN of an oxide of Bi is typically within about 10% of the measured edge of absorption."]}, "run_times": {"this_property": ["r²SCAN relaxation in a fixed cell, 7 runs (26 atoms, 126 k-points): from 25 s (4 steps) to 41 s (6 steps) on 16 vCPUs (AMD EPYC), summing to 4.0 min.", "r²SCAN single point with band energies, 3 runs (26 atoms): from 12 s (36 k-points, bands at 57 k-points) to 14 s (24 k-points, bands at 59 k-points) on 16 vCPUs (AMD EPYC), summing to 40 s.", "Together these used 74 vCPU-minutes."]}}